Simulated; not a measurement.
{"formula": "Ti3Cu2Zn3", "space_group": "Immm", "property": "plasma frequency and Fermi velocity", "method": {"name": "r²SCAN", "program": "The DFT code and BoltzTraP2 26.3.1", "known_error": "In our tests on 28 metals, its plasma frequencies missed the measured ones by 13% in the median and were mostly too high, most of all in the magnets Fe and FeSn, at 1.7 and 2.6 times the measured."}, "notes": ["BoltzTraP2 interpolated the bands from 685 irreducible k-points. The sums over the Fermi surface are at 300 K, without spin–orbit coupling. The plasma frequency is Drude's, unscreened. All electrons are taken to have one mean free path λ, which isn't calculated. Correlations that make electrons heavier are left out.", "These are the figures of the magnetic order that is given, and can change much with that order.", "The remaining notes are on the crystal's structure and ground state.", "r²SCAN can give a metal moments that are too large, or that the real one lacks, and can choose the wrong order."], "values": {"plasma_frequency_eV": 2.75, "rms_fermi_velocity_1e5_m_per_s": 2.67, "resistivity_times_mean_free_path_1e-16_ohm_m2": 19.0, "lowest_plasma_frequency_eV": 1.99, "highest_plasma_frequency_eV": 3.78, "resistivity_times_mean_free_path_along_best_axis_1e-16_ohm_m2": 10.5, "resistivity_times_mean_free_path_along_worst_axis_1e-16_ohm_m2": 32.8}, "structure": {"cell": {"a": 3.908, "b": 4.016, "c": 14.586}, "sites": [["Ti", "2a", 0, 0, 0], ["Ti", "4j", 0.5, 0, 0.3661], ["Cu", "4i", 0, 0, 0.2471], ["Zn", "2c", 0.5, 0.5, 0], ["Zn", "4j", 0.5, 0, 0.1385]], "relaxed_in": "r²SCAN", "starting_structure": "a calculated one from the Alexandria database"}, "ground_state": {"method": "r²SCAN", "program": "dft", "energy_above_hull_meV_per_atom": 34, "magnetic_order": "antiferromagnetic"}, "notes_on_the_results": {"notes": ["The plasma frequency is 3.78 eV along b, 2.12 along c and 1.99 along a, with a root mean square of 2.75. On their own k-mesh, these sums have 0.58 states per eV and atom at the Fermi level.", "The resistivity times λ is 10.5 × 10⁻¹⁶ Ω m² along b, 31.4 along a and 32.8 along c, with a harmonic mean of 19.0."]}, "run_times": {"this_property": ["r²SCAN single point with band energies, 6 runs (16 atoms, 400 k-points, spin-polarised): from 42 s (bands at 104 k-points) to 94 s (bands at 320 k-points) on 16 vCPUs (AMD EPYC), summing to 6.4 min.", "BoltzTraP2, band interpolation and Boltzmann transport, 3 runs (16 atoms, 20 bands): from 4 s (262 irreducible k-points) to 7 s (685 irreducible k-points) on 4 vCPUs (AMD EPYC), summing to 16 s.", "Together these used 1.7 vCPU-hours."]}}